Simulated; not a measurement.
{"formula": "SrLaAgTe3", "space_group": "C2/m", "property": "refractive index and optical absorption", "method": {"name": "r²SCAN+rVV10 by independent particles, moved to HSE06's gap, without excitons, local fields, phonons or spin–orbit coupling", "program": "dft", "known_error": "In our tests on 54 crystals with direct gaps over 1.2 eV, it missed the refractive index measured below the gap by 3% on average, while Abbe numbers were about a quarter too high, and absorption near the edge was often only half the measured."}, "notes": ["If p, d or f levels of Te form a band edge, spin–orbit coupling mixes them, which can brighten a weak or forbidden transition, though not one that parity forbids, and can shrink the spread between polarisations. r²SCAN+rVV10 misplaces the f levels of La, so the transitions from or to them are unreliable.", "The onsets share the error of HSE06's gap. In our tests on 80 compounds of Cu or Ag, HSE06 missed the measured gap by 0.35 eV on average, and was usually too narrow.", "Coordinates of k are in the reciprocal axes of the conventional cell.", "The remaining notes are on the crystal's structure and ground state.", "r²SCAN+rVV10 puts Cu's and Ag's filled d levels too high, so such a compound's gap is typically 0.6 to 1.1 eV too narrow, and can close.", "With spin–orbit coupling a gap in r²SCAN+rVV10 is usually too narrow, so it needn't be nearer the real one than the gap without."], "caution": "Some of these results are doubtful; see the notes after them.", "structure": {"cell": {"a": 20.194, "b": 4.503, "c": 9.071, "beta": 103.37}, "sites": [["Ag", "4i", 0.0376, 0, 0.711], ["Sr", "4i", 0.3757, 0, 0.9316], ["La", "4i", 0.3363, 0, 0.4093], ["Te", "2a", 0, 0, 0], ["Te", "2d", 0, 0.5, 0.5], ["Te", "4i", 0.1716, 0, 0.3461], ["Te", "4i", 0.1802, 0, 0.8455]], "relaxed_in": "r²SCAN+rVV10", "starting_structure": "a calculated one from the Open Quantum Materials Database"}, "values": {"refractive_index_at_long_wavelengths": 2.82, "electronic_permittivity": 7.93, "refractive_index_at_589_nm": 3.33, "refractive_index_at_589_nm_by_polarisation": {"at 33° from a": 3.26, "along b": 3.31, "at 46° from c": 3.42}, "birefringence_at_long_wavelengths": 0.071, "birefringence_at_589_nm": 0.16, "abbe_number": null, "onset_of_direct_absorption_at_1_per_μm_eV": 1.85, "onset_above_band_gap_eV": 0.62, "onset_of_direct_absorption_at_10_per_μm_eV": 2.5, "direct_absorption_at_589_nm_per_μm": 2.4, "efficiency_of_an_ideal_solar_cell_0.5_μm_thick_by_direct_absorption_percent": 17.1}, "ground_state": {"method": "r²SCAN+rVV10", "program": "dft", "energy_above_hull_meV_per_atom": 62, "magnetic_order": "none"}, "notes_on_the_results": {"notes": ["Every transition is moved up by 0.33 eV, which makes the least direct gap 1.30 eV, as in HSE06. The band gap in HSE06 is 1.24 eV, and without phonons nothing is absorbed between the two.", "The transition across r²SCAN+rVV10's least direct gap, at the zone-boundary point k = (1, 0, 0), is forbidden or nearly so: its Kane energy 2|p|²/m is under 0.01 eV. The first transition at that point whose mean Kane energy is 1 eV or more lies 1.11 eV higher.", "Direct absorption that is under 1 per μm, but can still matter in a thick piece, begins at the least direct gap of 1.30 eV.", "Some polarisation reaches 1 per μm at 1.72 eV, and at 2.13 eV all of them do, a spread of 0.41 eV. The first polarisation lies along b and the last at 31° from c, 90° apart.", "Up to 8 eV, the mean ε₂, smoothed by 0.1 eV, has peaks of 10 at 3.2 eV and 8.9 at 4.9 eV.", "Light of 589 nm lies above the direct gap, so the index there is the real part of a complex one, which we haven't tested and which can change fast with the wavelength. The mean index rises by 0.5377 from 656 to 486 nm, for an Abbe number of 4.3, which doesn't count, since the crystal absorbs at or near those wavelengths.", "Sunlight (AM1.5G) offers 38.3 mA/cm² above the band gap of 1.24 eV, of which a film 500 nm thick on a mirror, with no reflection at its front, absorbs 20.2 by direct transitions. With only the radiative loss of a perfect absorber with that gap, a film's efficiency would be 17.1%.", "Spin–orbit coupling, which is left out, narrows the least direct gap by 0.08 eV, and may move the onsets by as much."]}, "run_times": {"this_property": ["HSE06 single point with band energies (12 atoms, 36 k-points, bands at 4 k-points): 36 s on 16 vCPUs (Intel Xeon).", "HSE06 single point (12 atoms, 36 k-points): 25 s on 16 vCPUs (Intel Xeon).", "r²SCAN+rVV10 single point with independent-particle optics (12 atoms, 96 k-points, 192 bands, k·p interpolation between the k-points): 58 s on 16 vCPUs (Intel Xeon).", "r²SCAN+rVV10 single point with independent-particle optics (12 atoms, 96 k-points, 1 k-point for the optics, 55 empty bands): 35 s on 16 vCPUs (Intel Xeon).", "Together these used 41 vCPU-minutes."]}}